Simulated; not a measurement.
{"formula": "La4SnSb", "space_group": "C2/c", "property": "plasma frequency and Fermi velocity", "method": {"name": "r²SCAN", "program": "The DFT code and BoltzTraP2 26.3.1", "known_error": "In our tests on 28 metals, its plasma frequencies missed the measured ones by 13% in the median and were mostly too high, most of all in the magnets Fe and FeSn, at 1.7 and 2.6 times the measured."}, "notes": ["BoltzTraP2 interpolated the bands from 438 irreducible k-points. The sums over the Fermi surface are at 300 K, without spin–orbit coupling. The plasma frequency is Drude's, unscreened. All electrons are taken to have one mean free path λ, which isn't calculated. Correlations that make electrons heavier are left out.", "These are the figures of the magnetic order that is given, and can change much with that order."], "caution": "The crystal's structure or ground state is in some doubt; see the notes after the results.", "structure": {"cell": {"a": 9.269, "b": 14.704, "c": 6.54, "beta": 115.55}, "sites": [["La", "8f", 0.1119, 0.1895, 0.0747], ["La", "8f", 0.183, 0.4198, 0.3118], ["Sn", "4e", 0, 0.9987, 0.25], ["Sb", "4e", 0, 0.6209, 0.25]], "relaxed_in": "r²SCAN", "starting_structure": "a calculated one from the Alexandria database"}, "values": {"plasma_frequency_eV": 1.63, "rms_fermi_velocity_1e5_m_per_s": 2.34, "resistivity_times_mean_free_path_1e-16_ohm_m2": 48.0, "lowest_plasma_frequency_eV": 1.21, "highest_plasma_frequency_eV": 2.2, "resistivity_times_mean_free_path_along_best_axis_1e-16_ohm_m2": 29.5, "resistivity_times_mean_free_path_along_worst_axis_1e-16_ohm_m2": 78.6}, "ground_state": {"method": "r²SCAN", "program": "dft", "energy_above_hull_meV_per_atom": 108, "magnetic_order": "antiferromagnetic"}, "notes_on_the_results": {"notes": ["The plasma frequency is 2.20 eV at 4° from c, 1.28 at 4° from the normal to the bc plane and 1.21 along b, with a root mean square of 1.63. On their own k-mesh, these sums have 0.62 states per eV and atom at the Fermi level.", "The resistivity times λ is 29.5 × 10⁻¹⁶ Ω m² at 5° from c, 63.2 at 5° from the normal to the bc plane and 78.6 along b, with a harmonic mean of 48.0.", "The remaining notes are on the crystal's structure and ground state.", "Each spin is spread over several atoms or lies between them. The spin density's absolute value adds up to 1.14 μB per formula unit, and the moments within atomic spheres, without their signs, to 0.14. The state that counts as parallel spins has a net moment of 0.35 μB per formula unit, though part of that state's own spin density is opposed, so that its absolute value adds up to 0.65. DFT often gives a metal weak moments that the real one lacks, so this one's may not be real.", "A further run with spin–orbit coupling ended with markedly other moments than the ground state's, which may or may not be the coupling's doing."]}, "run_times": {"this_property": ["r²SCAN single point with band energies, 5 runs (12 atoms, 240 k-points, spin-polarised): from 3.8 min (bands at 63 k-points) to 6.4 min (bands at 320 k-points) on 16 vCPUs (Intel Xeon), summing to 27 min.", "BoltzTraP2, band interpolation and Boltzmann transport, 3 runs (12 atoms): from 5 s (20 bands, 63 irreducible k-points) to 5 s (20 bands, 438 irreducible k-points) on 16 vCPUs (AMD EPYC), summing to 15 s.", "Together these used 7.2 vCPU-hours."]}}